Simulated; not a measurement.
{"formula": "La2LuSbO7", "space_group": "Imma", "property": "Mössbauer parameters", "of": {"nucleus": "121Sb"}, "method": {"name": "r²SCAN", "program": "dft", "known_error": "In our tests its isomer shifts missed 16 measured ones by 0.5 mm/s on average, and its quadrupole couplings missed 83 measured ones of various elements, three of them Sb's, by 10% in the median."}, "notes": ["The parameters are for atoms at rest. Velocities are for the γ ray of 37.13 keV. The coupling is eQVzz, for the ground level's tabulated quadrupole moment Q of −543 mb (Stone, IAEA, INDC(NDS)-0833, 2021).", "The isomer shift is against InSb, from the density at the nucleus by a straight line that is fitted to the measured shifts of 16 sites. In our tests that line put InSb itself at +0.47 mm/s, and not at zero. How well it ranks similar crystals hasn't been tested.", "Spin–orbit coupling is left out, which can move the gradients at and beside Lu and Sb. In our tests it moved some heavy elements' by next to nothing, and Bi's in Bi₂Se₃ by over half.", "The remaining notes are on the crystal's structure and ground state.", "The gap in r²SCAN is typically 20 to 30% too narrow, by our tests.", "With spin–orbit coupling a gap in r²SCAN is usually too narrow, so it needn't be nearer the real one than the gap without."], "values": {"sites": {"Sb": {"isomer_shift_mm_per_s": 7.93, "quadrupole_coupling_mm_per_s": -4.96, "Vzz_1e21_V_per_m2": 11.3, "asymmetry": 0.3, "Vzz_axis": "along b"}}}, "structure": {"cell": {"a": 7.62, "b": 7.686, "c": 10.808}, "sites": [["La", "4a", 0, 0, 0], ["La", "4c", 0.25, 0.25, 0.25], ["Lu", "4d", 0.25, 0.25, 0.75], ["Sb", "4b", 0, 0, 0.5], ["O", "4e", 0, 0.25, 0.1291], ["O", "4e", 0, 0.25, 0.4392], ["O", "4e", 0, 0.25, 0.8522], ["O", "16j", 0.1904, 0.0295, 0.6234]], "relaxed_in": "r²SCAN", "starting_structure": "a guess, made by putting other elements into another crystal's structure, and relaxing or resizing it with learned potentials"}, "ground_state": {"method": "r²SCAN", "program": "dft", "energy_above_hull_meV_per_atom": 0, "magnetic_order": "none"}, "notes_on_the_results": {"notes": ["By Löwdin's projections, Sb's valence shell holds 0.99 s and 1.77 p electrons, of which the p orbital along the axis of Vzz holds 0.58 electrons, and the two across it 0.59 each on average. These counts move charge from anions to cations, so they compare only between sites with like neighbours, and to about 0.03 electron. In our tests an imbalance of under 0.2 electron followed the gradient poorly. In a few test crystals an s electron was worth about −19 mm/s of shift, and a p electron +1."]}, "run_times": {"this_property": ["r²SCAN single point with electric field gradients (22 atoms, 5×5×5 k-mesh): 66 s on 4 vCPUs (Intel Xeon).", "r²SCAN single point (22 atoms, 5×5×5 k-mesh): 73 s on 4 vCPUs (Intel Xeon).", "Together these used 9.3 vCPU-minutes."]}}